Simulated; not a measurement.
{"series": "Responses to fields and strains: ZrO2 with 2 Lu on cation sites and 1 anion vacancy, in a cell of 32 formula units, as a (001) film", "what_changes": "the strain", "about": "These values are gathered from the members' own records, and the series may have further members that aren't given here. A pair of members is compared in the methods that have both. The methods disagree on it if two put it in opposite orders, each by more than any stated margin, and it's otherwise too close to tell if one is within that margin. Signs are counted likewise. A percentage is null where the mean size is within the margin. Agreement between methods doesn't show that they're right.", "quantities": [{"quantity": "the polar phase's static permittivity normal to the film", "methods_and_checks": ["DFT, for one domain at 0 K, from structures that the learned potential PET-MAD proposed. Each functional has its own relaxations. Against measurements, the static permittivity of stress-free cells in r²SCAN+rVV10 had errors of −31 to +145% (8 values) in HfO2 and its alloys and −11 to +27% (6 values) in ZrO2 and its alloys."], "members": [{"member": "-2%", "r²SCAN+rVV10": 27.1, "r²SCAN": 27.5, "PBEsol": 27.8, "LDA": 27.4}, {"member": "0%", "r²SCAN+rVV10": 27.4, "r²SCAN": 28.1, "PBEsol": 28.0, "LDA": 26.6}, {"member": "2%", "r²SCAN+rVV10": 29.0, "r²SCAN": 30.2, "PBEsol": 29.7, "LDA": 27.3}], "agreement": {"margin": 0.3, "all methods": {"on_each_member's_sign": {"agree": 3, "disagree": 0}, "on_each_pair's_order": {"agree": 1, "disagree": 1, "too_close_to_tell": 1}}, "r²SCAN against r²SCAN+rVV10": {"on_each_member's_sign": {"agree": 3, "disagree": 0}, "on_each_pair's_order": {"agree": 2, "disagree": 0, "too_close_to_tell": 1}, "mean_difference": 0.767, "mean_absolute_difference_as_percent_of_the_mean_size": 2.8, "mean_absolute_difference_in_changes_between_members_as_percent_of_their_mean_size": 42.1}, "PBEsol against r²SCAN+rVV10": {"on_each_member's_sign": {"agree": 3, "disagree": 0}, "on_each_pair's_order": {"agree": 2, "disagree": 0, "too_close_to_tell": 1}, "mean_difference": 0.667, "mean_absolute_difference_as_percent_of_the_mean_size": 2.4, "mean_absolute_difference_in_changes_between_members_as_percent_of_their_mean_size": 5.3}, "LDA against r²SCAN+rVV10": {"on_each_member's_sign": {"agree": 3, "disagree": 0}, "on_each_pair's_order": {"agree": 1, "disagree": 0, "too_close_to_tell": 2}, "mean_difference": -0.733, "mean_absolute_difference_as_percent_of_the_mean_size": 3.4, "mean_absolute_difference_in_changes_between_members_as_percent_of_their_mean_size": 105.3}}}, {"quantity": "the polar phase's e33, in C/m²", "methods_and_checks": ["DFT, for one domain at 0 K, from structures that the learned potential PET-MAD proposed. Each functional has its own relaxations. Signs are for an axis along the polarisation, as counted from the fluorite structure. This quantity wasn't checked against measurements in HfO2 or ZrO2."], "members": [{"member": "-2%", "r²SCAN+rVV10": -0.83, "r²SCAN": -0.59, "PBEsol": -0.74, "LDA": -1.0}, {"member": "0%", "r²SCAN+rVV10": -1.43, "r²SCAN": -1.24, "PBEsol": -1.34, "LDA": -1.56}, {"member": "2%", "r²SCAN+rVV10": -2.02, "r²SCAN": -1.9, "PBEsol": -1.93, "LDA": -2.08}], "agreement": {"margin": 0.015, "all methods": {"on_each_member's_sign": {"agree": 3, "disagree": 0}, "on_each_pair's_order": {"agree": 3, "disagree": 0}}, "r²SCAN against r²SCAN+rVV10": {"on_each_member's_sign": {"agree": 3, "disagree": 0}, "on_each_pair's_order": {"agree": 3, "disagree": 0}, "mean_difference": 0.183, "mean_absolute_difference_as_percent_of_the_mean_size": 12.9, "mean_absolute_difference_in_changes_between_members_as_percent_of_their_mean_size": 10.1}, "PBEsol against r²SCAN+rVV10": {"on_each_member's_sign": {"agree": 3, "disagree": 0}, "on_each_pair's_order": {"agree": 3, "disagree": 0}, "mean_difference": 0.09, "mean_absolute_difference_as_percent_of_the_mean_size": 6.3, "mean_absolute_difference_in_changes_between_members_as_percent_of_their_mean_size": 0.0}, "LDA against r²SCAN+rVV10": {"on_each_member's_sign": {"agree": 3, "disagree": 0}, "on_each_pair's_order": {"agree": 3, "disagree": 0}, "mean_difference": -0.12, "mean_absolute_difference_as_percent_of_the_mean_size": 8.4, "mean_absolute_difference_in_changes_between_members_as_percent_of_their_mean_size": 9.2}}}, {"quantity": "the polar phase's d33 with its plane clamped, in pm/V", "methods_and_checks": ["DFT, for one domain at 0 K, from structures that the learned potential PET-MAD proposed. Each functional has its own relaxations. Signs are for an axis along the polarisation, as counted from the fluorite structure. This quantity wasn't checked against measurements in HfO2 or ZrO2."], "members": [{"member": "-2%", "r²SCAN+rVV10": -2.04, "r²SCAN": -1.44, "PBEsol": -1.88, "LDA": -2.42}, {"member": "0%", "r²SCAN+rVV10": -3.83, "r²SCAN": -3.28, "PBEsol": -3.69, "LDA": -4.15}, {"member": "2%", "r²SCAN+rVV10": -5.92, "r²SCAN": -5.55, "PBEsol": -5.88, "LDA": -6.15}], "agreement": {"margin": 0.05, "all methods": {"on_each_member's_sign": {"agree": 3, "disagree": 0}, "on_each_pair's_order": {"agree": 3, "disagree": 0}}, "r²SCAN against r²SCAN+rVV10": {"on_each_member's_sign": {"agree": 3, "disagree": 0}, "on_each_pair's_order": {"agree": 3, "disagree": 0}, "mean_difference": 0.507, "mean_absolute_difference_as_percent_of_the_mean_size": 12.9, "mean_absolute_difference_in_changes_between_members_as_percent_of_their_mean_size": 5.9}, "PBEsol against r²SCAN+rVV10": {"on_each_member's_sign": {"agree": 3, "disagree": 0}, "on_each_pair's_order": {"agree": 3, "disagree": 0}, "mean_difference": 0.113, "mean_absolute_difference_as_percent_of_the_mean_size": 2.9, "mean_absolute_difference_in_changes_between_members_as_percent_of_their_mean_size": 3.1}, "LDA against r²SCAN+rVV10": {"on_each_member's_sign": {"agree": 3, "disagree": 0}, "on_each_pair's_order": {"agree": 3, "disagree": 0}, "mean_difference": -0.31, "mean_absolute_difference_as_percent_of_the_mean_size": 7.9, "mean_absolute_difference_in_changes_between_members_as_percent_of_their_mean_size": 3.9}}}, {"quantity": "the tetragonal phase's static permittivity normal to the film, with its fourfold axis in the film's plane", "methods_and_checks": ["DFT, for one domain at 0 K, from structures that the learned potential PET-MAD proposed. Each functional has its own relaxations. Against measurements, the static permittivity of stress-free cells in r²SCAN+rVV10 had errors of −31 to +145% (8 values) in HfO2 and its alloys and −11 to +27% (6 values) in ZrO2 and its alloys."], "members": [{"member": "-2%", "r²SCAN+rVV10": 44.1, "r²SCAN": 49.4, "PBEsol": 47.1, "LDA": 39.0}, {"member": "0%", "r²SCAN+rVV10": 58.5, "r²SCAN": 67.9, "PBEsol": 63.7, "LDA": 50.5}], "agreement": {"margin": 0.5, "all methods": {"on_each_member's_sign": {"agree": 2, "disagree": 0}, "on_each_pair's_order": {"agree": 1, "disagree": 0}}, "r²SCAN against r²SCAN+rVV10": {"on_each_member's_sign": {"agree": 2, "disagree": 0}, "on_each_pair's_order": {"agree": 1, "disagree": 0}, "mean_difference": 7.35, "mean_absolute_difference_as_percent_of_the_mean_size": 14.3, "mean_absolute_difference_in_changes_between_members_as_percent_of_their_mean_size": 28.5}, "PBEsol against r²SCAN+rVV10": {"on_each_member's_sign": {"agree": 2, "disagree": 0}, "on_each_pair's_order": {"agree": 1, "disagree": 0}, "mean_difference": 4.1, "mean_absolute_difference_as_percent_of_the_mean_size": 8.0, "mean_absolute_difference_in_changes_between_members_as_percent_of_their_mean_size": 15.3}, "LDA against r²SCAN+rVV10": {"on_each_member's_sign": {"agree": 2, "disagree": 0}, "on_each_pair's_order": {"agree": 1, "disagree": 0}, "mean_difference": -6.55, "mean_absolute_difference_as_percent_of_the_mean_size": 12.8, "mean_absolute_difference_in_changes_between_members_as_percent_of_their_mean_size": 20.1}}}, {"quantity": "the monoclinic phase's static permittivity normal to the film, with its long axis (when stress-free) along the film's normal and its twofold axis in the film's plane", "methods_and_checks": ["DFT, for one domain at 0 K, from structures that the learned potential PET-MAD proposed. Each functional has its own relaxations. Against measurements, the static permittivity of stress-free cells in r²SCAN+rVV10 had errors of −31 to +145% (8 values) in HfO2 and its alloys and −11 to +27% (6 values) in ZrO2 and its alloys."], "members": [{"member": "-2%", "r²SCAN+rVV10": 15.9, "r²SCAN": 16.1, "PBEsol": 16.4, "LDA": 15.6}, {"member": "0%", "r²SCAN+rVV10": 16.3, "r²SCAN": 16.7, "PBEsol": 16.9, "LDA": 15.9}], "agreement": {"margin": 0.2, "all methods": {"on_each_member's_sign": {"agree": 2, "disagree": 0}, "on_each_pair's_order": {"agree": 1, "disagree": 0}}, "r²SCAN against r²SCAN+rVV10": {"on_each_member's_sign": {"agree": 2, "disagree": 0}, "on_each_pair's_order": {"agree": 1, "disagree": 0}, "mean_difference": 0.3, "mean_absolute_difference_as_percent_of_the_mean_size": 1.9, "mean_absolute_difference_in_changes_between_members_as_percent_of_their_mean_size": 50.0}, "PBEsol against r²SCAN+rVV10": {"on_each_member's_sign": {"agree": 2, "disagree": 0}, "on_each_pair's_order": {"agree": 1, "disagree": 0}, "mean_difference": 0.55, "mean_absolute_difference_as_percent_of_the_mean_size": 3.4, "mean_absolute_difference_in_changes_between_members_as_percent_of_their_mean_size": 25.0}, "LDA against r²SCAN+rVV10": {"on_each_member's_sign": {"agree": 2, "disagree": 0}, "on_each_pair's_order": {"agree": 1, "disagree": 0}, "mean_difference": -0.35, "mean_absolute_difference_as_percent_of_the_mean_size": 2.2, "mean_absolute_difference_in_changes_between_members_as_percent_of_their_mean_size": 25.0}}}]}